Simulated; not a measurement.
{"formula": "LaAs2", "space_group": "P2_1/c", "property": "point defect", "of": {"defect": "P on As's site", "site": ["As", "4e", 0.4649, 0.15, 0.6704]}, "method": {"name": "r²SCAN+rVV10 supercell at one k-point, searched from several starting structures in PBEsol, corrected for its size, and set against HSE06's band edges", "program": "VASP 6.6.1, with our DFT code for the band edges and the permittivity, and pydefect 0.10.1 for the correction"}, "notes": ["Charges from +2 to −2 were calculated, in a supercell of 48 atoms whose images lie 11.0 Å apart. There, at one mean-value k-point, away from Γ, VASP relaxed 17 defect structures with PBEsol, and then, with r²SCAN+rVV10, the best at each charge that the defect held. A relaxation stops, often at its first step in the second functional, once it is predicted to gain under 4 meV more in the first or 8 meV in the second, and that gain is counted. One that runs out of steps may have up to 50 meV left. The size correction (after Kumagai and Oba) uses a static permittivity of 19 to 27 by axis. Of two sites it is on the one that is lowest at a charge of 0, by 0.00 eV in PBEsol. Its other charges were started only there, and on another site its levels may differ."], "caution": "Some of these results are doubtful; see the notes after them.", "structure": {"cell": {"a": 4.24, "b": 6.935, "c": 10.683, "beta": 106.6}, "sites": [["La", "4e", 0.0877, 0.1847, 0.361], ["As", "4e", 0.284, 0.6228, 0.4506], ["As", "4e", 0.4649, 0.15, 0.6704]], "relaxed_in": "r²SCAN+rVV10", "starting_structure": "a calculated one from the Materials Project"}, "values": {"host_band_gap_eV": 0.4, "stable_charges": [0], "transition_levels": [], "formation_energy_with_fermi_level_at_valence_band_top_eV": {"0": 0.09, "-2": 1.87}, "formation_energy_with_fermi_level_in_mid_gap_eV": 0.09, "growth_for_these_energies": {"favours_the_defect": "most", "chemical_potentials_from_elements_at_0_K_eV": {"P": -0.11, "As": -0.06}, "in_equilibrium_with": ["solid LaP₂ from the Materials Project"]}}, "ground_state": {"method": "r²SCAN+rVV10", "program": "our DFT code", "energy_above_hull_meV_per_atom": 0, "magnetic_order": "none"}, "notes_on_the_results": {"notes": ["Aligned by the mean electrostatic potential, HSE06's valence-band top lies 0.06 eV below r²SCAN+rVV10's, and its conduction-band bottom 0.06 eV above r²SCAN+rVV10's, whose gap is 0.28 eV with the supercell's settings. Unless it is said below, a deep level stays put while those edges move, so its depth changes by that edge's shift.", "The defect is neutral at every Fermi level, with no level in the gap. No negative state was found to be stable in the gap (though the crossing (0/−2) lies only 0.49 eV inside the conduction band).", "At a charge of 0, it has 1 As at 2.35 Å, where As had 1 As at 2.46 Å.", "Much of the conduction-band bottom lies on La, whose 4f levels r²SCAN+rVV10 misplaces, so the defect's levels are less sure than usual.", "With the Fermi level at the valence-band top, the formation energy is 1.29 eV at a charge of +2. By these runs that charge is never stable, and in a larger cell the defect may not keep it.", "At a charge of −2, where it isn't stable, the last carriers may be the band's own, which only so small a cell holds near the defect. An electron that might trap itself beside it wasn't sought. Only the nearest neighbours are listed, so longer bonds may be left out.", "The remaining notes are on the crystal's structure and ground state.", "In r²SCAN+rVV10, a gap as narrow as this crystal's is often half the real one, or less."], "on_the_method": {"known_error": "This sort of defect wasn't checked systematically, but donors' levels deeper than 0.1 eV were 0.4 eV from measured ones on average, and anion vacancies' 0.6 eV; formation energies were 0.5 eV off for Schottky and Frenkel pairs, nearly all in halides, and a like calculation of neutral oxygen vacancies was 0.8 eV off."}}, "run_times": {"this_property": ["Our DFT code, r²SCAN single point, 2 runs (12 atoms): 11 s (36 k-points) and 24 s (126 k-points) on 4 vCPUs (AMD EPYC).", "Our DFT code, r²SCAN single point with band energies, 2 runs (12 atoms, 72 k-points): 12 s (bands at 47 k-points) and 20 s (bands at 157 k-points) on 16 vCPUs (AMD EPYC).", "Our DFT code, r²SCAN single point with band energies (12 atoms, 72 k-points, bands at 10 k-points): 15 s on 4 vCPUs (AMD EPYC).", "Our DFT code, HSE06 single point with band energies (12 atoms, 48 k-points, bands at 7 k-points): 5.4 min on 16 vCPUs (Intel Xeon).", "Our DFT code, r²SCAN single point with band energies (12 atoms, 72 k-points, bands at 4 k-points): 26 s on 4 vCPUs (Intel Xeon).", "Our DFT code, r²SCAN DFPT Γ-point phonons, permittivity and Born charges with their ground state (12 atoms, 72 k-points, further k-points of its own for the field's response): 2.4 min on 16 vCPUs (Intel Xeon).", "pydefect, finite-size charge corrections, 15 runs: 2 s each on 4 vCPUs (AMD EPYC), summing to 30 s.", "Its runs, timed or not, include those on the perfect crystal, and any on an element, but not those behind its hull of competing phases."]}}